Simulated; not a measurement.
{"formula": "MgAg3Zn2", "space_group": "P4/mmm", "property": "relaxed structure and formation energy", "method": {"name": "r²SCAN", "program": "dft", "known_error": "On alloys and other crystals with few anions or none in our tests, it missed measured formation enthalpies by 0.05 eV per atom and volumes by 1.5% on average. Its competing phases and elements may have used any of our builds. Put on one zero, their energies agreed within 0.13 meV per atom in nine of ten, but about one magnetic run in fifty ended in another state."}, "notes": ["A learned potential took the relaxation's first steps, and DFT finished it. No distortion of lower symmetry was looked for, except any that an order of spins or orbitals brings, so the crystal may be unstable against one.", "The hull is built from a list of measured and predicted phases of these elements, in the same method. Most of those were relaxed by a learned potential and then loosely by DFT, which in a few left the potential's cell as it was.", "In our tests the cohesive energies of 22 transition metals missed by 0.4 eV per atom on average, and a compound carries its elements' errors in proportion.", "The states at the Fermi level are averaged over about 0.1 eV.", "A label such as Ag1 counts that element's sites, in the structure's order.", "The formation energy is relative to hcp Mg, fcc Ag and hcp Zn."], "structure": {"cell": {"a": 3.21, "c": 9.497}, "sites": [["Mg", "1a", 0, 0, 0], ["Ag", "1d", 0.5, 0.5, 0.5], ["Ag", "2h", 0.5, 0.5, 0.1829], ["Zn", "2g", 0, 0, 0.3395]], "relaxed_in": "r²SCAN", "before_relaxation": {"source": "a calculated one from the Alexandria database", "space_group": "P4/mmm", "cell": {"a": 3.284, "c": 9.4}, "sites": [["Mg", "1a", 0, 0, 0], ["Ag", "1d", 0.5, 0.5, 0.5], ["Ag", "2h", 0.5, 0.5, 0.1795], ["Zn", "2g", 0, 0, 0.3368]]}}, "values": {"formation_energy_eV_per_atom": -0.095, "energy_above_hull_meV_per_atom": 13, "cohesive_energy_eV_per_atom": 2.31, "band_gap_eV": 0.0, "states_at_fermi_level_per_eV_per_atom": 0.25, "unenhanced_sommerfeld_coefficient_mJ_per_K2_per_mol_of_atoms": 0.59, "density_g_per_cm3": 8.12, "volume_Å3_per_atom": 16.31, "magnetic_order": "none", "dimensions_of_bonding": 3, "is_polar": false, "nearest_neighbours_Å": {"Ag–Zn": 2.71, "Mg–Ag": 2.86}, "neighbours": {"Mg": "8 Ag at 2.86 Å, 4 Mg at 3.21 Å and 2 Zn at 3.22 Å", "Ag1": "8 Zn at 2.73 Å and 6 Ag (2 at 3.01 and 4 at 3.21 Å)", "Ag2": "4 Zn at 2.71 Å, 4 Mg at 2.86 Å and 5 Ag (1 at 3.01 and 4 at 3.21 Å)", "Zn": "8 Ag (4 at 2.71 and 4 at 2.73 Å), 5 Zn (1 at 3.05 and 4 at 3.21 Å) and 1 Mg at 3.22 Å"}, "lowest_mixture_of_other_formulas": [{"formula": "Ag6Zn7", "space_group": "R-3m", "share_of_atoms": 0.409, "formation_energy_eV_per_atom": -0.052, "structure_is_from": "Alexandria"}, {"formula": "MgAg3", "space_group": "Cmcm", "share_of_atoms": 0.365, "formation_energy_eV_per_atom": -0.13, "structure_is_by_analogy": true}, {"formula": "Mg2AgZn3", "space_group": "R-3m", "share_of_atoms": 0.226, "formation_energy_eV_per_atom": -0.176, "structure_is_from": "Alexandria"}], "energy_above_that_mixture_meV_per_atom": 13}, "notes_on_the_results": {"notes": ["Another structure of this formula, one from Alexandria in space group Cmmm, lies 6 meV per atom above the crystal.", "No lower state came from starting with parallel spins."]}, "run_times": {"relaxation_and_ground_state": ["The learned potential PET-MAD, first guess at the structure, which DFT may not use (6 atoms): 12 s on 4 vCPUs (AMD EPYC).", "r²SCAN single point, 5 runs (6 atoms): from 6 s (324 k-points, light settings) to 13 s (968 k-points) on 4 vCPUs, summing to 47 s.", "r²SCAN relaxation (6 atoms, 384 k-points, 6 steps): 13 s on 4 vCPUs (AMD EPYC).", "r²SCAN single point with band energies (6 atoms, 432 k-points, bands at 211 k-points): 15 s on 4 vCPUs (Intel Xeon).", "Together these used 5.8 vCPU-minutes."]}}